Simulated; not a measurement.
{"formula": "CeZn2Al2", "space_group": "I4/mmm", "property": "orbital make-up of the electronic states", "method": {"name": "r²SCAN, with Löwdin's projections of the states", "program": "our DFT code", "known_error": "In our tests on 61 crystals, our DFT code and VASP agreed within 0.05 eV on a centre and 1 point on a share nine times in ten, but another choice of orbitals often changes a share by 10 to 60% of itself, and typically moves a centre by 0.1 eV, or by 0.3 for an early metal's d and 0.7 for a metal's p."}, "notes": ["Our DFT code projects the states on free atoms' orbitals, made orthogonal by Löwdin's method, and our own script averages over energy, so counts and shares are approximate.", "A shell's centre is the mean energy of the middle 80% of its filled states, over all its element's atoms, and its marks are the means around their 10% and 90% points. Its count includes its share of the bonds, so a formally empty shell has one too.", "In our tests against measurement (in arXiv:1505.05245 and arXiv:2007.11150), r²SCAN put the d states of Zn and Cd 1.6 to 3.2 eV too high.", "Energies are from the Fermi level, and states are counted down to −12 eV, or −17 for Ce 5d, Zn 3d and Al 3p. A shell may have gaps between its marks, so its centre is a mean and needn't be a level. Weight in a distant band can pull a mark far out, and the centre too.", "Densities of states are of both spins, and are converged to about 5%, except beside narrow peaks and in dips. Those at the Fermi level are averaged over about 0.1 eV, so beside a steep edge they take in its tail.", "The rest of the states lies in shells that aren't named, such as most elements' outer s, or in no orbital, as between the atoms. Most metals' empty p shells aren't projected on, so their neighbours' counts and shares take in part of that weight.", "The d shell of Ce is wide enough to take in part of the neighbours' states, so its weight in the filled states and at the Fermi level can be too high.", "These states are calculated without spin–orbit coupling, which would split Ce 4f.", "The remaining notes are on the crystal's structure and ground state.", "r²SCAN leaves the 4f electron of trivalent Ce at the Fermi level, which can make an insulator a metal. A partly filled 4f shell has several states in r²SCAN, and a calculation can end in one that is up to 0.1 eV per atom above the lowest.", "r²SCAN can give a metal moments that are too large, or that the real one lacks, and can choose the wrong order."], "caution": "The crystal's structure or ground state is in some doubt; see the notes after the results.", "values": {"filled_shells": {"Ce 5d": {"electrons_per_atom": 2.6, "centre_eV": -2.04, "lower_mark_eV": -6.1, "upper_mark_eV": -0.3}, "Ce 4f": {"electrons_per_atom": 1.1, "centre_eV": -0.36, "lower_mark_eV": -1.4, "upper_mark_eV": -0.2}, "Zn 3d": {"electrons_per_atom": 9.9, "centre_eV": -7.57, "lower_mark_eV": -7.9, "upper_mark_eV": -7.2}, "Al 3p": {"electrons_per_atom": 2.6, "centre_eV": -3.02, "lower_mark_eV": -7.3, "upper_mark_eV": -0.8}}, "states_at_the_fermi_level_per_eV_per_atom": 0.34, "mean_states_per_eV_per_atom_in_ranges_from_the_fermi_level": {"−1.5 to 0 eV": 0.62, "−0.3 to 0 eV": 0.71, "0 to 0.3 eV": 0.31, "0 to 1.5 eV": 1.3}, "shares_at_the_fermi_level_percent": {"Ce 5d": 35, "Ce 4f": 27, "Al 3p": 22, "Zn 3d": 1, "the rest": 15}, "states_at_the_fermi_level_per_eV_per_atom_of_its_element": {"Ce 5d": 0.61, "Ce 4f": 0.46, "Zn 3d": 0.011, "Al 3p": 0.19}}, "structure": {"cell": {"a": 4.19, "c": 10.942}, "sites": [["Ce", "2a", 0, 0, 0], ["Zn", "4e", 0, 0, 0.3882], ["Al", "4d", 0, 0.5, 0.25]], "relaxed_in": "r²SCAN", "starting_structure": "a calculated one from the Materials Project"}, "ground_state": {"method": "r²SCAN", "program": "our DFT code", "energy_above_hull_meV_per_atom": 0, "magnetic_order": "antiferromagnetic", "kind_of_order_is_decided_in_this_method": false}, "notes_on_the_results": {"notes": ["Within 1.5 eV of the Fermi level the density of states, per eV and atom and averaged over about 0.1 eV, is highest (4.52) at the upper end of that range. Within 1.5 eV of the Fermi level it is lowest (0.29) at +0.10 eV.", "The remaining notes are on the crystal's structure and ground state.", "The magnetic order is undecided, since the lowest states are too close to rank with confidence."]}, "run_times": {"this_property": ["Our DFT code, r²SCAN single point with density of states (20 atoms, 147 k-points, 1,014-point k-mesh for the density of states, spin-polarised): 73 s on 16 vCPUs (AMD EPYC)."]}}